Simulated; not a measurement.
{"formula": "In4SnBi", "space_group": "Pmma", "property": "orbital make-up of the electronic states", "method": {"name": "r²SCAN, with Löwdin's projections of the states", "program": "our DFT code", "known_error": "In our tests on 61 crystals, our DFT code and VASP agreed within 0.05 eV on a centre and 1 point on a share nine times in ten, but another choice of orbitals often changes a share by 10 to 60% of itself, and typically moves a centre by 0.1 eV, or by 0.3 for an early metal's d and 0.7 for a metal's p."}, "notes": ["Our DFT code projects the states on free atoms' orbitals, made orthogonal by Löwdin's method, and our own script averages over energy, so counts and shares are approximate.", "A shell's centre is the mean energy of the middle 80% of its filled states, over all its element's atoms, and its marks are the means around their 10% and 90% points. Its count includes its share of the bonds, so a formally empty shell has one too.", "Energies are from the Fermi level, and states are counted down to −17 eV. A shell may have gaps between its marks, so its centre is a mean and needn't be a level. Weight in a distant band can pull a mark far out, and the centre too.", "Densities of states are of both spins, and are converged to about 5%, except beside narrow peaks and in dips. Those at the Fermi level are averaged over about 0.1 eV, so beside a steep edge they take in its tail.", "The rest of the states lies in shells that aren't named, such as most elements' outer s, or in no orbital, as between the atoms.", "These states are calculated without spin–orbit coupling, which would split Bi 6p, In 5p and Sn 5p.", "The remaining notes are on the crystal's structure and ground state.", "r²SCAN puts grey tin, the reference for Sn, about 0.1 eV per atom too far below white tin, the metal (against the real difference in Mehl et al., arXiv:2010.07168). So a metal's formation energy can be about 0.1 eV too high for each Sn atom, as our fit to measured intermetallics also finds, with a wide scatter. That changes its energy above the hull only where elemental Sn is a competing phase."], "values": {"filled_shells": {"In 5s": {"electrons_per_atom": 1.3, "centre_eV": -4.84, "lower_mark_eV": -8.1, "upper_mark_eV": -1.4}, "In 5p": {"electrons_per_atom": 1.7, "centre_eV": -3.39, "lower_mark_eV": null, "upper_mark_eV": -0.5}, "Sn 5s": {"electrons_per_atom": 1.5, "centre_eV": -6.79, "lower_mark_eV": -9.1, "upper_mark_eV": -2.5}, "Sn 5p": {"electrons_per_atom": 2.5, "centre_eV": -2.68, "lower_mark_eV": -6.9, "upper_mark_eV": -0.5}, "Bi 6s": {"electrons_per_atom": 1.7, "centre_eV": -10.72, "lower_mark_eV": -11.7, "upper_mark_eV": -4.8}, "Bi 6p": {"electrons_per_atom": 3.1, "centre_eV": -2.67, "lower_mark_eV": -6.3, "upper_mark_eV": -0.6}}, "states_at_the_fermi_level_per_eV_per_atom": 0.43, "mean_states_per_eV_per_atom_in_ranges_from_the_fermi_level": {"−1.5 to 0 eV": 0.53, "−0.3 to 0 eV": 0.43, "0 to 0.3 eV": 0.44, "0 to 1.5 eV": 0.43}, "shares_at_the_fermi_level_percent": {"In 5p": 46, "Sn 5p": 17, "Bi 6p": 16, "In 5s": 15, "Sn 5s": 2, "Bi 6s": 1, "the rest": 2}, "states_at_the_fermi_level_per_eV_per_atom_of_its_element": {"In 5s": 0.098, "In 5p": 0.3, "Sn 5s": 0.055, "Sn 5p": 0.45, "Bi 6s": 0.035, "Bi 6p": 0.42}}, "structure": {"cell": {"a": 6.643, "b": 5.513, "c": 9.189}, "sites": [["In", "2e", 0.25, 0, -0.0012], ["In", "2e", 0.25, 0, 0.6674], ["In", "4j", 0.008, 0.5, 0.6706], ["Sn", "2b", 0, 0.5, 0], ["Bi", "2e", 0.25, 0, 0.3355]], "relaxed_in": "r²SCAN", "starting_structure": "a calculated one from the Alexandria database"}, "ground_state": {"method": "r²SCAN", "program": "our DFT code", "energy_above_hull_meV_per_atom": 53, "magnetic_order": "none"}, "notes_on_the_results": {"notes": ["Part of In 5p lies far down, among the s bands, which pull its lower mark down to −9.1 eV, so that isn't given as a value.", "Within 1.5 eV of the Fermi level the density of states, per eV and atom and averaged over about 0.1 eV, is highest (0.59) at −1.35 eV. Within 1.5 eV of the Fermi level it is lowest (0.40) at +0.90 eV."]}, "run_times": {"this_property": ["Our DFT code, r²SCAN single point with density of states (12 atoms, 168 k-points, 840-point k-mesh for the density of states): 52 s on 16 vCPUs (Intel Xeon)."]}}